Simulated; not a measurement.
{"formula": "ZnFe2F6", "space_group": "P2_1/c", "property": "Bader charges", "method": {"name": "r²SCAN+U (U = 2.5 eV on Fe), with Bader's analysis of the density", "program": "our DFT code", "known_error": "In our tests on over 100 crystals, our DFT code's and VASP's mean charges of an element differed by 0.01 e in the median, and by about 0.3 e at most, in perchlorates, where our DFT code's match a calculation with all the electrons."}, "notes": ["A Bader charge is not an oxidation state: in a salt it's usually smaller, and in an alloy it also counts how the atoms share the space.", "Our own script averages the atoms' charges, and gives any maximum of the density on a bond between two like atoms of a non-metal or metalloid to those atoms.", "The remaining notes are on the crystal's structure and ground state.", "In our tests on five chlorides and bromides, the gap in r²SCAN with a U was up to 1.5 eV too narrow. We have tested no fluoride, whose gap may be several eV too narrow.", "r²SCAN+U can choose the wrong magnetic order, or give one to a crystal that really has none."], "values": {"mean_charges_e": {"Zn": 1.51, "Fe": 1.61, "F": -0.79}, "mean_basin_volumes_Å3": {"Zn": 8.6, "Fe": 9.9, "F": 14.3}}, "structure": {"cell": {"a": 5.442, "b": 4.821, "c": 10.149, "beta": 121}, "sites": [["Zn", "2a", 0, 0, 0], ["Fe", "4e", 0.3155, 0.0013, 0.8132], ["F", "4e", 0.0044, 0.2256, 0.1687], ["F", "4e", 0.3223, 0.1981, 0.9967], ["F", "4e", 0.3331, 0.7282, 0.6705]], "relaxed_in": "r²SCAN+U (U = 2.5 eV on Fe)", "starting_structure": "a calculated one from the Alexandria database"}, "ground_state": {"method": "r²SCAN+U", "program": "our DFT code", "energy_above_hull_meV_per_atom": 48, "magnetic_order": "antiferromagnetic"}, "notes_on_the_results": {"notes": ["The remaining notes are on the crystal's structure and ground state.", "Another structure of this formula, one from Alexandria in space group P4_2/mnm, lies 45 meV per atom below the crystal."]}, "run_times": {"this_property": ["Our DFT code, r²SCAN+U single point with Bader charges (18 atoms, 168 k-points, spin-polarised): 62 s on 16 vCPUs (AMD EPYC)."]}}